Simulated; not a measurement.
{"formula": "MgGeIrO6", "space_group": "P-31c", "property": "band gap", "method": {"name": "HSE06, without phonons or spin–orbit coupling", "program": "dft", "known_error": "In our one test on a magnet of a 4d or 5d metal HSE06's gap was about 2 eV wider than the measured one, and in 44 magnetic insulators of 3d metals it missed by 0.7 eV on average."}, "notes": ["Whether the gap is direct is judged in the zone of the magnetic cell, which is twice as large as the crystal's primitive cell and folds its bands.", "Spin–orbit coupling, which is left out, may change this gap.", "The remaining notes are on the crystal's structure and ground state.", "The magnetic orders were compared without spin–orbit coupling, which is strong on Ir, and can change which is lowest.", "r²SCAN can choose the wrong magnetic order, or give one to a crystal that really has none."], "caution": "Some of these results are doubtful; see the notes after them.", "structure": {"cell": {"a": 4.978, "c": 8.902}, "sites": [["Mg", "2b", 0, 0, 0], ["Ge", "2c", "1/3", "2/3", 0.25], ["Ir", "2d", "2/3", "1/3", 0.25], ["O", "12i", 0.0056, 0.3561, 0.1352]], "relaxed_in": "r²SCAN", "starting_structure": "a calculated one from the Alexandria database"}, "values": {"band_gap_eV": 1.55, "gap_type": "indirect", "least_direct_gap_eV": 1.61, "band_gap_with_spin_orbit_eV": null}, "ground_state": {"method": "r²SCAN", "program": "dft", "energy_above_hull_meV_per_atom": 70, "band_gap_eV": 0.45, "band_gap_with_spin_orbit_eV": 0.43, "magnetic_order": "antiferromagnetic", "kind_of_order_is_decided_in_this_method": false}, "notes_on_the_results": {"notes": ["HSE06 can hold up moments and open a false gap in a compound of a 4d or 5d metal that is really a metal, as many ruthenates and molybdates are.", "HSE06 with spin–orbit coupling isn't set up here for magnets. The change that the coupling makes in r²SCAN would leave a gap of 1.53 eV, but what it does to this partly filled shell there needn't hold in HSE06.", "The remaining notes are on the crystal's structure and ground state.", "The magnetic order is undecided, since the states that were compared may fill their orbitals differently."]}, "run_times": {"this_property": ["HSE06 single point with band energies (36 atoms, 20 k-points, bands at 7 k-points, spin-polarised): 1.9 min on 16 vCPUs (AMD EPYC)."]}}